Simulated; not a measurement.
{"formula": "Sc3Zn4Sn2", "space_group": "C2/m", "property": "optical response and colour of a metal", "method": {"name": "r²SCAN", "program": "dft", "known_error": "In our tests on 21 metals, its reflectance near 633 nm missed the measured one by 4 percentage points in the median, but by 19 to 28 in copper, TiN and AuAl₂, and in an earlier test by 38 in VN."}, "notes": ["The spectrum is that of independent particles, without local fields or spin–orbit coupling. The free electrons' damping isn't calculated, but taken as 0.1 eV. The transitions between bands are smeared by 0.1 eV, and their lifetimes, which would smooth peaks and dips, are left out.", "A reflectance is a flat surface's at normal incidence, and the colour is that of its mirror reflection in daylight. They and ε are means over polarisations. The film is free-standing and has that mean ε, and the sunlight is AM1.5G. The sphere is far smaller than the wavelength, and a value for a range is a mean over photon energy. The dip is the lowest clear local minimum from 390 to 750 nm, and its place is only rough.", "The lowest plasmon is taken as the first energy at which ε₁ rises through zero with an ε₂ under 2, or under 5 if that zero is sharp. The strongest peak of energy loss can lie far higher. Over 8 eV ε₁ often grazes zero, so the plasmon can be many eV wide, and another zero could have counted. Its energy hasn't been tested against measurement."], "structure": {"cell": {"a": 10.281, "b": 4.431, "c": 8.343, "beta": 115.74}, "sites": [["Sc", "2a", 0, 0, 0], ["Sc", "4i", 0.3346, 0, 0.3294], ["Zn", "4i", 0.03, 0, 0.3748], ["Zn", "4i", 0.2569, 0, 0.9401], ["Sn", "4i", 0.384, 0, 0.7219]], "relaxed_in": "r²SCAN", "starting_structure": "a calculated one from the Alexandria database"}, "values": {"unscreened_plasma_energy_of_free_electrons_eV": 3.7, "least_unscreened_plasma_energy_over_polarisations_eV": 3.25, "polarisation_of_plasmon_and_onset": "in the direction in which the crystal conducts best", "lowest_plasmon_eV": 14.08, "interband_onset_eV": null, "reflectance_percent": {"450 nm": 46, "550 nm": 48, "633 nm": 51, "650 nm": 51}, "permittivity_at_633_nm": {"ε1": 4.4, "ε2": 19}, "dip_in_reflectance": {"wavelength_nm": 460, "reflectance_percent": 46}, "interband_ε2": {"0.5 eV": 50, "0.75 eV": 37, "1 eV": 24, "1.25 eV": 18, "1.5 eV": 19, "2 eV": 19, "3 eV": 16, "5 eV": 10}, "colour_CIELAB": {"L*": 75, "a*": 3, "b*": 2, "C*": 3}, "sunlight_absorbed_by_an_opaque_piece_percent": 47, "daylight_through_a_10_nm_film_percent": 26, "width_of_hyperbolic_range_eV": 0.0, "absorption_of_a_small_sphere_in_water_um2_per_um3": {"400 to 700 nm": 14, "700 to 1350 nm": 6.2}, "mean_interband_ε2_from_800_to_2500_nm": 28}, "ground_state": {"method": "r²SCAN", "program": "dft", "energy_above_hull_meV_per_atom": 12, "magnetic_order": "none"}, "notes_on_the_results": {"notes": ["The free electrons' plasma energy is 3.70 eV (4.1 at 15° from a, 3.7 along b and 3.3 at 11° from c). The plasmon is given for light polarised in the direction in which the crystal conducts best. That polarisation's ε₁ first rises through zero at 1.26 eV, but with an ε₂ of 19 that is too damped to count as a plasmon. The lowest zero that is sharp, or has little loss, is the plasmon at 14.08 eV.", "For light polarised in the direction in which the crystal conducts best, the ε₂ of the transitions between bands is already over 1 at 0.3 eV, the lowest energy that is looked at, so no onset is given. A clear window, in which it stays under 1 just above the plasmon, is looked for only where the plasmon lies under 5 eV.", "At 633 nm, by axis, ε is −2.8 + 15i at 57° from a, 6.5 + 21i at 31° from c and 9.6 + 23i along b. Depending on the polarisation, the reflectance runs from 50 to 53%, a contrast of 3 points.", "The absorption of a small sphere of it in water has no strong, clear peak between 0.5 and 5 eV, but rises to 47 μm² per μm³ by 5 eV. The sphere's plasmon needs ε₁ near −3.5 and a small ε₂.", "From 1.02 eV to 2.24 eV, ε₁ is negative for one polarisation and positive for another, and that is the widest of several such stretches. But to count as hyperbolic it has to be larger in size than ε₂ in both, and no such range is 0.05 eV wide. Within that stretch it comes nearest at 1.21 eV, where ε is −5.9 + 24i at 54° from a and 4.9 + 20i at 28° from c."]}, "run_times": {"this_property": ["r²SCAN single point with independent-particle optics (9 atoms, 400 k-points, 200-point k-mesh for the optics, 121 bands, k·p interpolation between the k-points): 45 s on 16 vCPUs (AMD EPYC)."]}}